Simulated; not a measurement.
{"formula": "HfPd12Cu6", "space_group": "R-3", "property": "plasma frequency and Fermi velocity", "method": {"name": "r²SCAN", "program": "The DFT code and BoltzTraP2 26.3.1", "known_error": "In our tests on 28 metals, its plasma frequencies missed the measured ones by 13% in the median and were mostly too high, most of all in the magnets Fe and FeSn, at 1.7 and 2.6 times the measured."}, "notes": ["BoltzTraP2 interpolated the bands from 3299 irreducible k-points. The sums over the Fermi surface are at 300 K, without spin–orbit coupling. The plasma frequency is Drude's, unscreened. All electrons are taken to have one mean free path λ, which isn't calculated. Correlations that make electrons heavier are left out."], "values": {"plasma_frequency_eV": 3.44, "rms_fermi_velocity_1e5_m_per_s": 4.03, "resistivity_times_mean_free_path_1e-16_ohm_m2": 19.8, "lowest_plasma_frequency_eV": 2.84, "highest_plasma_frequency_eV": 4.4, "resistivity_times_mean_free_path_along_best_axis_1e-16_ohm_m2": 12.5, "resistivity_times_mean_free_path_along_worst_axis_1e-16_ohm_m2": 28.0}, "structure": {"cell": {"a": 11.805, "c": 6.703}, "sites": [["Hf", "3a", 0, 0, 0], ["Pd", "18f", 0.0123, 0.1408, 0.6644], ["Pd", "18f", 0.0653, 0.5603, 0.6718], ["Cu", "18f", 0.0343, 0.2801, 0.3257]], "relaxed_in": "r²SCAN", "starting_structure": "a calculated one from the Alexandria database"}, "ground_state": {"method": "r²SCAN", "program": "dft", "energy_above_hull_meV_per_atom": 40, "magnetic_order": "none"}, "notes_on_the_results": {"notes": ["The plasma frequency is 2.84 eV in the ab plane and 4.40 along c, with a root mean square of 3.44. On their own k-mesh, these sums have 0.40 states per eV and atom at the Fermi level.", "The resistivity times λ is 28.0 × 10⁻¹⁶ Ω m² in the ab plane and 12.5 along c, with a harmonic mean of 19.8."]}, "run_times": {"this_property": ["r²SCAN single point with band energies, 17 runs (19 atoms, 200 k-points): from 25 s (bands at 60 k-points) to 2.6 min (bands at 471 k-points) on 16 vCPUs, summing to 26 min.", "BoltzTraP2, band interpolation and Boltzmann transport, 4 runs (19 atoms, 11 bands): from 4 s (60 irreducible k-points) to 11 s (1,170 irreducible k-points) on 4 vCPUs (Intel Xeon), summing to 27 s.", "BoltzTraP2, band interpolation and Boltzmann transport (19 atoms, 11 bands, 3,299 irreducible k-points): 38 s on 32 vCPUs (AMD EPYC).", "Together these used 7.2 vCPU-hours."]}}